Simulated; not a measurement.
{"formula": "La2O2(SO4)", "space_group": "C2/c", "property": "point defect", "of": {"defect": "C on O's site", "site": ["O", "8f", 0.0888, 0.3657, 0.7931]}, "method": {"name": "HSE06 supercell at one k-point, with the atoms held where r²SCAN left them after a search in PBEsol, and corrected for its size", "program": "VASP 6.6.1, with our DFT code for the band gap and the permittivities, and pydefect 0.10.1 for the correction", "known_error": "Only two deep acceptors' levels were checked, which were 0.06 and 0.13 eV deeper than measured."}, "notes": ["The remaining notes are on the crystal's structure and ground state.", "The gap in r²SCAN is typically 20 to 30% too narrow, by our tests."], "caution": "Some of these results are doubtful; see the notes after them.", "structure": {"cell": {"a": 14.409, "b": 4.288, "c": 8.389, "beta": 107.05}, "sites": [["La", "8f", 0.1673, 0.0057, 0.0836], ["S", "4e", 0, 0.442, 0.25], ["O", "8f", 0.001, 0.2387, 0.3941], ["O", "8f", 0.0888, 0.3657, 0.7931], ["O", "8f", 0.2473, 0.4869, 0.6236]], "relaxed_in": "r²SCAN", "starting_structure": "a calculated one from the Materials Project"}, "values": {"host_band_gap_eV": 6.79, "stable_charges": [4, 2, -1, -2], "further_charges_may_be_stable": true, "transition_levels": [{"charges": "+4/+2", "above_valence_band_eV": 2.11, "below_conduction_band_eV": 4.69}, {"charges": "+2/-1", "above_valence_band_eV": 3.3, "below_conduction_band_eV": 3.49}, {"charges": "-1/-2", "above_valence_band_eV": 3.6, "below_conduction_band_eV": 3.19}]}, "ground_state": {"method": "r²SCAN", "program": "our DFT code", "energy_above_hull_meV_per_atom": 0, "magnetic_order": "none"}, "notes_on_the_results": {"notes": ["Charges from +4 to −2 were calculated, in a supercell of 72 atoms whose images lie 9.6 Å apart. There, at one mean-value k-point, away from Γ, VASP relaxed 25 defect structures with PBEsol, and then, with r²SCAN, the best at each charge that the defect held. A relaxation stops, often at its first step in the second functional, once it is predicted to gain under 4 meV more in the first or 8 meV in the second, and that gain is counted. One that runs out of steps may have up to 50 meV left. The size correction (after Kumagai and Oba) uses a static permittivity of 10.3 to 17.3 by axis. Of three sites it is on the one that is lowest at a charge of −2, by 0.71 and 2.68 eV in PBEsol. Its other charges were started only there, and on another site its levels may differ.", "VASP then ran HSE06 on seven of the defect's structures and on the perfect cell, with the atoms held. Those are the states that were stable in r²SCAN or might become so, and the hybrid hasn't tested any other charge. The valence-band top is the perfect cell's highest level, moved by r²SCAN's step from its k-point to the true top, and the gap of 6.8 eV is HSE06's by our DFT code.", "As the Fermi level rises through the gap, the defect's charge goes from +4 to +2, then −1, then −2. (+4/+2) lies 2.11 eV above the valence-band top and 4.69 eV below the conduction-band bottom. It takes more than one electron at once (negative U), and there the charge +3 lies 0.28 eV higher. (+2/−1) lies 3.30 eV above the valence-band top and 3.49 eV below the conduction-band bottom. It takes more than one electron at once (negative U), and there the charge +1 lies 0.95 eV higher and 0 lies 0.26 eV higher. (−1/−2) lies 3.60 eV above the valence-band top and 3.19 eV below the conduction-band bottom.", "Counting from the valence-band top, the study from r²SCAN's energies, in the same gap, has (+4/+2) at 1.99 eV; (+2/−1) at 3.14 eV; (−1/−2) at 3.58 eV.", "At a charge of −2, it has 1 S at 1.56 Å, where O had 1 S at 1.47 Å, and lies 0.5 Å off the site. At a charge of −1, with one unpaired electron and 65% of the atoms' spin on one C, it has 1 S at 1.62 Å, where O had 1 S at 1.47 Å, and lies 0.4 Å off the site. At a charge of +2, it has 2 O at 1.31 Å, where O had 1 S at 1.47 Å (of which 1 S is now 3.81 Å away), and lies 2.5 Å off the site, and 2 O atoms have moved 0.7 to 0.8 Å off their sites. At a charge of +4, it has 2 O at 1.26 Å, where O had 1 S at 1.47 Å (of which 1 S is now 1.87 Å away), and lies 0.8 Å off the site, and one O atom has moved 1.5 Å towards the defect's site.", "At a charge of +2, HSE06 leaves a force of 0.8 eV/Å, net of any in the perfect cell, on an atom, so that state might gain up to some tenths of an eV by relaxing.", "Much of the conduction-band bottom lies on La, whose 4f levels r²SCAN misplaces, so the defect's levels are less sure than usual.", "No charge more positive than +4 was calculated, though it may reach one, so a level may be missing. At a charge of +2 it has moved so far that it is really an interstitial beside a vacancy. Only the nearest neighbours are listed, so longer bonds may be left out.", "HSE06 often makes so wide a gap too narrow, by a few tenths of an eV or, in the widest, by over 2 eV, so levels may lie further from one edge or both than is given, and one just inside the true gap may be missed."]}, "run_times": {"this_property": ["Our DFT code, r²SCAN single point (18 atoms, 36 k-points): 9 s on 4 vCPUs (AMD EPYC).", "Our DFT code, HSE06 single point with band energies (18 atoms, 30 k-points, bands at 3 k-points): 90 s on 16 vCPUs (AMD EPYC).", "Our DFT code, r²SCAN single point with band energies (18 atoms, 80 k-points, bands at 4 k-points): 16 s on 4 vCPUs (AMD EPYC).", "Our DFT code, r²SCAN DFPT Γ-point phonons, permittivity and Born charges with their ground state (18 atoms, 36 k-points, further k-points of its own for the field's response): 34 s on 16 vCPUs (AMD EPYC).", "pydefect, finite-size charge corrections, 36 runs: 2 to 4 s each on 4 vCPUs, summing to 94 s.", "Its runs, timed or not, include those on the perfect crystal, and the semilocal search for the defect's structures."]}}